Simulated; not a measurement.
{"formula": "SrThCu2Ge2", "space_group": "P-3m1", "property": "relaxed structure and formation energy", "method": {"name": "r²SCAN", "program": "our DFT code", "known_error": "On alloys and other crystals with few anions or none in our tests, it missed measured formation enthalpies by 0.05 eV per atom and volumes by 1.5% on average. Its competing phases and elements may have used any of our builds. Put on one zero, their energies agreed within 0.13 meV per atom in nine of ten, but about one magnetic run in fifty ended in another state."}, "notes": ["A learned potential took the relaxation's first steps, and DFT finished it. No distortion of lower symmetry was looked for, except any that an order of spins or orbitals brings, so the crystal may be unstable against one.", "The values with spin–orbit coupling rest on a further run, with no atom moved. All the others leave it out. In our tests on ThN and ThTe, the coupling raised the formation energy by 0.01 eV per atom in our DFT code, but by 0.06 and 0.03 in VASP.", "The hull is built from a list of measured and predicted phases of these elements, in the same method. Most of those were relaxed by a learned potential and then loosely by DFT, which in a few left the potential's cell as it was.", "In our tests the cohesive energies of 22 transition metals missed by 0.4 eV per atom on average, and a compound carries its elements' errors in proportion.", "In our tests the cohesive energies of Th to Cm missed by up to 1 eV per atom.", "The states at the Fermi level are averaged over about 0.1 eV.", "The formation energy is relative to fcc Sr (ferromagnetic in r²SCAN, unlike the real metal; the moments lower that metal by about 8 meV per Sr atom), fcc Th, fcc Cu and diamond Ge.", "Our list of phases has no other structure of this formula, so none was compared.", "Thorium has no stable isotope, so this crystal is radioactive."], "values": {"formation_energy_eV_per_atom": -0.635, "energy_above_hull_meV_per_atom": 0, "cohesive_energy_eV_per_atom": 4.52, "band_gap_eV": 0.0, "states_at_fermi_level_per_eV_per_atom": 0.24, "unenhanced_sommerfeld_coefficient_mJ_per_K2_per_mol_of_atoms": 0.56, "density_g_per_cm3": 7.45, "volume_Å3_per_atom": 21.99, "magnetic_order": "none", "formation_energy_with_spin_orbit_eV_per_atom": -0.638, "band_gap_with_spin_orbit_eV": 0.0, "states_at_fermi_level_with_spin_orbit_per_eV_per_atom": 0.24, "dimensions_of_bonding": 3, "is_polar": false, "nearest_neighbours_Å": {"Cu–Ge": 2.47, "Th–Ge": 3.11, "Sr–Cu": 3.34}, "neighbours": {"Sr": "6 Cu at 3.34 Å and 6 Ge at 3.35 Å", "Th": "6 Ge at 3.11 Å and 6 Cu at 3.13 Å", "Cu": "3 Ge at 2.47 Å, 3 Th at 3.13 Å and 3 Sr at 3.34 Å", "Ge": "3 Cu at 2.47 Å, 3 Th at 3.11 Å and 3 Sr at 3.35 Å"}, "lowest_mixture_of_other_formulas": [{"formula": "ThCuGe", "space_group": "P6_3/mmc", "share_of_atoms": 0.5, "formation_energy_eV_per_atom": -0.683, "structure_is_by_analogy": true}, {"formula": "SrGe", "space_group": "Cmcm", "share_of_atoms": 0.333, "formation_energy_eV_per_atom": -0.721, "structure_is_from": "the Materials Project"}, {"formula": "Cu", "share_of_atoms": 0.167}], "energy_above_that_mixture_meV_per_atom": -54}, "structure": {"cell": {"a": 4.284, "c": 8.302}, "sites": [["Sr", "1a", 0, 0, 0], ["Th", "1b", 0, 0, 0.5], ["Cu", "2d", "1/3", "2/3", 0.2697], ["Ge", "2d", "1/3", "2/3", 0.7277]], "relaxed_in": "r²SCAN", "before_relaxation": {"source": "a calculated one from the Alexandria database", "space_group": "P-3m1", "cell": {"a": 4.323, "c": 8.265}, "sites": [["Sr", "1a", 0, 0, 0], ["Th", "1b", 0, 0, 0.5], ["Cu", "2d", "1/3", "2/3", 0.2704], ["Ge", "2d", "1/3", "2/3", 0.7251]]}}, "notes_on_the_results": {"notes": ["The relaxed crystal is itself among the listed phases, one from Alexandria.", "No lower state came from starting with parallel or opposed spins.", "It has no gap, as the valence and conduction bands overlap, by at least 0.62 eV.", "With spin–orbit coupling it has no gap, as the valence and conduction bands overlap by at least 0.66 eV. Without it there is none, as they overlap by at least 0.62 eV. The two overlaps come from different k-points, so a change in them needn't all be the coupling's."]}, "run_times": {"relaxation_and_ground_state": ["The learned potential PET-MAD, first guess at the structure, which DFT may not use (6 atoms): 13 s on 4 vCPUs (Intel Xeon).", "Our DFT code, r²SCAN single point, 7 runs: from 11 s (6 atoms, 288 k-points, light settings) to 44 s (12 atoms, 144 k-points, spin-polarised, light settings) on 4 vCPUs (Intel Xeon), summing to 2.4 min.", "Our DFT code, r²SCAN single point, 2 runs (12 atoms, 144 k-points, spin-polarised, light settings): 9 to 17 s each on 16 vCPUs.", "Our DFT code, r²SCAN relaxation (6 atoms, 375 k-points, 5 steps): 15 s on 4 vCPUs (Intel Xeon).", "Our DFT code, r²SCAN single point with band energies, 3 runs (6 atoms, 405 k-points): from 20 s (bands at 11 k-points) to 37 s (bands at 208 k-points) on 4 vCPUs (Intel Xeon), summing to 78 s.", "Our DFT code, r²SCAN single point with band energies (6 atoms, 405 k-points, bands at 639 k-points): 24 s on 16 vCPUs (Intel Xeon).", "Our DFT code, r²SCAN single point with density of states (6 atoms, 196 k-points, 1,568-point k-mesh for the density of states): 23 s on 4 vCPUs (Intel Xeon).", "Our DFT code, r²SCAN+SOC single point with density of states (6 atoms, 196 k-points, 1,568-point k-mesh for the density of states): 27 s on 16 vCPUs (Intel Xeon).", "Our DFT code, r²SCAN+SOC single point with band energies (6 atoms, 196 k-points, bands at 9 k-points): 36 s on 4 vCPUs (Intel Xeon).", "Together these used 41 vCPU-minutes."]}}